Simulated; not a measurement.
{"formula": "K2BaPb3O8", "space_group": "R3m", "property": "spin–orbit splittings at the band edges", "method": {"name": "r²SCAN with spin–orbit coupling", "program": "dft", "known_error": "In our tests on 11 semiconductors with no atom heavier than tellurium, r²SCAN's split-off energies were typically 5% under the measured ones (in Carrier and Wei, arXiv:cond-mat/0403409), while its gaps are usually too narrow, and its spin splittings have had only one test against measurement (Sakano et al., arXiv:1205.3005)."}, "notes": ["The bands, and so the gap, were made self-consistent with spin–orbit coupling, with no atom moved.", "Coordinates of k are in the reciprocal axes of the conventional cell.", "The remaining notes are on the crystal's structure and ground state.", "The gap in r²SCAN is typically 20 to 30% too narrow, by our tests."], "structure": {"cell": {"a": 6.802, "c": 18.881}, "sites": [["K", "3a", 0, 0, 0], ["K", "3a", 0, 0, 0.3726], ["Ba", "3a", 0, 0, 0.6195], ["Pb", "9b", 0.1678, 0.8322, 0.831], ["O", "3a", 0, 0, 0.2303], ["O", "3a", 0, 0, 0.7659], ["O", "9b", 0.1496, 0.8504, 0.1069], ["O", "9b", 0.1865, 0.8135, 0.5583]], "relaxed_in": "r²SCAN", "starting_structure": "a calculated one from the Alexandria database"}, "values": {"r²SCAN_gap_without_the_coupling_eV": 1.31, "r²SCAN_gap_with_the_coupling_eV": 1.34, "valence_top_at": "near k = (0.22, 0.39, 1)", "conduction_bottom_at": "Γ", "valence_spin_splitting_meV": 5, "conduction_spin_splitting_meV": 0, "conduction_spin_splitting_coefficient_α_eV_Å": "under 0.05"}, "ground_state": {"method": "r²SCAN", "program": "dft", "energy_above_hull_meV_per_atom": 74, "magnetic_order": "none"}, "notes_on_the_results": {"notes": ["Without the coupling, neither edge is a threefold level that lies clear of the other bands, so no split-off energy is given.", "Spins at the valence edge: the band's two branches lie 5.0 meV apart. The edge is a valley away from the k-points at which time reversal makes them meet, so it has no linear coefficient.", "Spins at the conduction edge: the band's two branches lie within 1 meV of each other. Near Γ they have no splitting that is linear in k, or one with a coefficient under 0.05 eV Å. The fit gives about 0.021, which is too small to be resolved here."]}, "run_times": {"this_property": ["r²SCAN+SOC single point with band energies (14 atoms, 50 k-points, with a search for the band edges over many further k-points): 64 s on 16 vCPUs (Intel Xeon)."]}}